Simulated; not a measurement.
{"title": "Co-reactant's ligand exchange, on α-cristobalite SiO₂(101) with 4.9 single silanols per nm²: first Al(iBu)₃ binds at O–H and loses iBu as isobutane; and in this step NH₃ replaces the grafted group's iBu with NH₂, releasing isobutane", "sort": "co-reactant's ligand exchange", "process": "Steps of this sort occur in a co-reactant's half-cycle of atomic layer deposition. These molecules and this surface are one of many combinations that were calculated for comparison, and need not be a working process.", "equation": "O–Al(iBu)₂* + NH₃ → O–Al(iBu)(NH₂)* + isobutane", "notation": "A star marks what is bound to the surface. The atoms before a grafted atom count the surface's hydrogens that its ligands have taken, and it may be bonded to more. iBu is isobutyl.", "surface": "α-cristobalite SiO₂(101) with 4.9 single silanols per nm², carrying the product of O–H* + Al(iBu)₃ → O–Al(iBu)₂* + isobutane. Its Al atom is bonded to one O and one OH of the face's own", "molecules": ["Al(iBu)₃, triisobutylaluminium (TIBA)", "NH₃, ammonia", "isobutane"], "series": [{"series": "on several surfaces: first Al(iBu)₃ binds at X–H and loses iBu as isobutane; and in this step NH₃ replaces the grafted group's iBu with NH₂, releasing isobutane", "what_changes": "the surface", "here": "α-cristobalite SiO₂(101) with 4.9 single silanols per nm²"}, {"series": "on α-cristobalite SiO₂(101) with 4.9 single silanols per nm²: first AlL₃ binds at O–H and loses L as HL; and in this step NH₃ replaces the grafted group's L with NH₂, releasing HL", "what_changes": "the ligand L", "here": "iBu"}, {"series": "on α-cristobalite SiO₂(101) with 4.9 single silanols per nm²: first Al(iBu)₃ binds at O–H and loses iBu as isobutane; and in this step HY replaces the grafted group's iBu with Y, releasing isobutane", "what_changes": "the molecule HY", "here": "NH₃"}], "method": {"slab": "The slab was cut from the bulk crystal, with two sheets of tetrahedra. Its lowest layers are held at the bulk's places, and their cut bonds are capped with H. Its top was annealed with the learned potential PET-MAD-S 1.6, and r²SCAN+rVV10 then chose among several forms. The cell has r²SCAN+rVV10's own lattice constants. For this record DFT relaxed all but the 40 held atoms of the slab's 138 (AlSi₃₂C₈H₃₃O₆₄), in a periodic cell of 12.86 by 12.86 Å at 99° (1.63 nm²) that is 27.5 Å high. Any DFT that went into making the slab beforehand, as for its lattice constants, was done in our DFT code, another plane-wave PAW code.", "dft": "Plane-wave PAW DFT in VASP 6.6.1, with a cutoff of 500 eV, the Γ point alone, Gaussian smearing of 0.01 eV and a dipole correction. Each gas is one molecule in a box, at the same cutoff. The PAW datasets are VASP's Al, C_GW_new, H_GW, N_GW_new, O_GW_new and Si, whose projectors are applied in real space on slabs. Structures were converged on r²SCAN+rVV10's own forces, to 0.03 eV/Å unless a doubt says otherwise, by our optimiser, in which a learned potential only chooses the next point. Each energy is then a single point from a fresh start, with its total moment held at a whole number. Where a closed shell on a slab had orbitals that polarise easily, or a narrow gap, a start with opposed moments was tried too, and a triplet if that won, if the gap was narrow or, in r²SCAN+rVV10, if one atom had filled and empty levels close together. A molecule with a small gap was tried at other total moments. Other methods began from r²SCAN+rVV10's moments, and on a slab kept an open shell's total. The lowest state is given, and that search can miss a lower one. The values in HSE06-D3(BJ), rev-vdW-DF2 and RPBE are such single points on r²SCAN+rVV10's structures, and not those methods' own minima or saddles. RPBE has no dispersion term, so can put a state that dispersion binds, as it does a large adsorbed molecule, far too high. Short launches in RPBE start each run, seed its spins, and print the charges of r²SCAN+rVV10's orbitals, which they then hold still. Their energies and forces, of which VASP can warn, aren't used.", "search": "Paths were searched with the potential PET-MAD (PET-MAD-S 1.6, learned from r²SCAN without spin), with D3(BJ) added. From 6 choices of reacting atoms it relaxed 256 poses with the bonds half made, tried to climb from 33 of them to saddles, and drove the bonds from 20 other starts, and found 42 paths, repeats included. The choices were of these sorts: at the grafted Al, with the molecule's hydrogen going straight to the iBu; at the grafted Al, with the molecule's proton passed on by an OH bonded to one Si; at the grafted Al, with the molecule's proton passed on by an OH bonded to one Al and one Si. A second learned potential made 148 further searches for saddles and relaxed 200 poses of the adsorbed gas. 6 of the lowest paths were then tried in DFT. The record gives one that runs downhill from the gas if there is one, and otherwise the lowest, preferring those without side reactions. Each saddle has a negative curvature in DFT, and was followed down on both sides. A lower path, or another reaction altogether, may exist. Any barrier between the gas and the path's start wasn't searched for in DFT.", "clusters": "A value “on a cluster” is the slab's in HSE06-D3(BJ), plus the named method's less HSE06-D3(BJ)'s on C5H24AlNO3Si2, which is cut from each structure around the reacting atoms, with H on its 8 cut bonds. A gas is its own cluster. Those runs are PySCF's, all-electron and scalar-relativistic (X2C), with density fitting and no counterpoise correction. The functionals are in x2c-TZVPPall with added diffuse functions, and the VV10 and rVV10 terms are evaluated on densities that were converged without them. Whatever the cluster leaves out, such as most of a molecule's binding by dispersion, stays the hybrid's. As a test of the cut, the change from r²SCAN+rVV10 to HSE06-D3(BJ) in the barrier differs by 0.01 eV between cluster and slab, or 1% of that value. In six other cases, ωB97M-V's values on a cluster lay a mean 0.07 eV (6%) from its values on the whole slab in our DFT code, mostly binding more, and 0.19 eV (25%) for one adsorption.", "zero_point_terms": "They are harmonic, from the vibrations of 19 atoms at and around the reacting bonds, with all the others held. Each is for r²SCAN+rVV10's own states, and needn't suit a method whose value is between others. None is given for a value whose free molecule isn't wholly among those atoms. DFT's are from central differences of 0.03 Å, which soften the turning of an X–H, so that a free H₂'s or HF's reads up to about 200i cm⁻¹. "}, "known_errors": ["This sort of step missed our check against measurements. Against 4 measured apparent activation energies, of silanes with silica's OH and of water with Al–CH₃, with zero-point terms added, r²SCAN+rVV10 was off by 0.27 eV on average (31% of their mean size), and too low in 2. On the same structures the error was 0.26 eV (30%) in HSE06-D3(BJ), 0.28 eV (33%) in rev-vdW-DF2, 0.48 eV (56%) in RPBE. Of 5 differences over 0.3 eV between those cases, r²SCAN+rVV10 had the right sign in 3, and was off by 0.45 eV (55%) on average. One reference was measured in supercritical CO₂, and one is our slope through two measured rates. No barrier of a metal precursor, or on a nitride, was checked. As a rough test of energies, one molecule's ligand exchanges in r²SCAN+rVV10 released this share of a whole cycle's measured heat, which includes the film's condensation: 72% for Al₂O₃. These checks, and any counts of repeated searches, are from calculations in our DFT code, another code. On our DFT code's structures for 81 cases, VASP's barriers and energies differed from that code's by a mean 0.016 eV in r²SCAN+rVV10 (1.4% of their mean size), by 0.009 eV or less in HSE06-D3(BJ) and RPBE (under 1%), and by 0.031 eV in rev-vdW-DF2 (3%). In the 38 quickest of 64 cases that were repeated whole, r²SCAN+rVV10's values differed by a median 0.013 eV (1%). But three of those searches ended with another path or site, and had values up to fourfold, or 1.5 eV, apart.", "In 97 random steps of this kind, searched with one potential, a second search with twice the tries found a path more than 0.1 eV lower, or one with no barrier, in 16, where barriers averaged 0.9 eV. Three slower ones hadn't ended, and neither search can find a mechanism that wasn't among its routes.", "In our DFT code, a finer k-mesh moved barriers and reaction energies by under 0.01 eV on average (under 1%), and by 0.17 eV at most.", "Energies are electronic ones, extrapolated to no smearing, with no zero-point, thermal or entropy terms and no spin–orbit coupling. They hold for this slab and coverage, and the slab's size wasn't varied for this case."], "doubts": ["Some of these results are doubtful; see the notes after them."], "reacting_bonds": {"site_and_mechanism": "at the grafted Al, with the molecule's proton passed on by an OH bonded to one Si", "bonds_to_form": ["Al112–N139", "H140–O105", "H109–C116"], "bonds_to_break": ["N139–H140", "O105–H109", "Al112–C116"]}, "outcome": "One saddle was found on the path.", "values": [{"quantity": "barrier", "definition": "The energy of the saddle less that of the adsorbed complex. The path itself starts 0.29 eV above the latter, and no barrier between those two was calculated.", "eV": {"r²SCAN+rVV10": 0.88, "HSE06-D3(BJ)": 0.98, "rev-vdW-DF2": 0.85, "RPBE": 0.91, "ωB97M-V on a cluster": 1.08}, "agreement": "The slab's 3 methods with dispersion span 0.13 eV, or 15% of r²SCAN+rVV10's value.", "zero_point_term_to_add_eV": {"r²SCAN+rVV10": -0.12}}, {"quantity": "saddle's energy from the gas", "definition": "The energy of the saddle less that of the reactants apart. It's negative where the saddle lies below the gas's level.", "eV": {"r²SCAN+rVV10": -0.29, "HSE06-D3(BJ)": -0.21, "rev-vdW-DF2": -0.23, "RPBE": 0.2, "ωB97M-V on a cluster": -0.06}, "agreement": "The slab's 3 methods with dispersion agree on the sign, and span 0.08 eV, or 28% of r²SCAN+rVV10's value. RPBE, without dispersion, has the opposite sign to r²SCAN+rVV10.", "zero_point_term_to_add_eV": {"r²SCAN+rVV10": 0.01}}, {"quantity": "reverse barrier", "definition": "The energy of the saddle less that of the path's end.", "eV": {"r²SCAN+rVV10": 0.49, "HSE06-D3(BJ)": 0.55, "rev-vdW-DF2": 0.46, "RPBE": 0.68, "ωB97M-V on a cluster": 0.69}, "agreement": "The slab's 3 methods with dispersion span 0.09 eV, or 18% of r²SCAN+rVV10's value.", "zero_point_term_to_add_eV": {"r²SCAN+rVV10": -0.06}}, {"quantity": "adsorption energy", "definition": "The energy of the adsorbed complex less that of the reactants apart. It's negative where the gas binds. The value includes a change of the surface's own, in which O104–Al112 parted. Only places near the reacting sites were searched.", "eV": {"r²SCAN+rVV10": -1.17, "HSE06-D3(BJ)": -1.19, "rev-vdW-DF2": -1.08, "RPBE": -0.72, "ωB97M-V on a cluster": -1.14}, "agreement": "The slab's 3 methods with dispersion agree on the sign, and span 0.11 eV, or 9% of r²SCAN+rVV10's value. RPBE, without dispersion, has the same sign as r²SCAN+rVV10.", "zero_point_term_to_add_eV": {"r²SCAN+rVV10": 0.12}}, {"quantity": "reaction energy", "definition": "The energy of the products apart less that of the reactants apart. It's negative where the step releases energy. The surface after was relaxed from this path's end, and may not be in its lowest form.", "eV": {"r²SCAN+rVV10": -0.46, "HSE06-D3(BJ)": -0.48, "rev-vdW-DF2": -0.47, "RPBE": -0.92, "ωB97M-V on a cluster": -0.45}, "agreement": "The slab's 3 methods with dispersion agree on the sign, and span 0.02 eV, or 4% of r²SCAN+rVV10's value. RPBE, without dispersion, has the same sign as r²SCAN+rVV10."}, {"quantity": "reaction energy to the lowest product found", "definition": "The same equation's energy, to the lowest product of a separate search over sites and conformers, which a learned potential proposed and DFT relaxed. No path to that product was calculated. This case's series take this value. Its route or site, before it relaxed: at the grafted Al, with the molecule's proton passed on by an OH bonded to one Si. In it O105 is bonded to H140 and Si82; Al112 is bonded to O98, N139, C129 and O104; N139 is bonded to H141, H142 and Al112; H140 is bonded to O105.", "eV": {"r²SCAN+rVV10": -1.24, "HSE06-D3(BJ)": -1.15, "rev-vdW-DF2": -1.2, "RPBE": -1.4}, "agreement": "The slab's 3 methods with dispersion agree on the sign, and span 0.09 eV, or 7% of r²SCAN+rVV10's value. RPBE, without dispersion, has the same sign as r²SCAN+rVV10."}, {"quantity": "reaction energy before anything leaves", "definition": "The energy of the path's end less that of the reactants apart.", "eV": {"r²SCAN+rVV10": -0.78, "HSE06-D3(BJ)": -0.76, "rev-vdW-DF2": -0.69, "RPBE": -0.48, "ωB97M-V on a cluster": -0.74}, "agreement": "The slab's 3 methods with dispersion agree on the sign, and span 0.09 eV, or 12% of r²SCAN+rVV10's value. RPBE, without dispersion, has the same sign as r²SCAN+rVV10.", "zero_point_term_to_add_eV": {"r²SCAN+rVV10": 0.07}}, {"quantity": "desorption energy of what leaves", "definition": "The energy of the products apart less that of the path's end. It includes the surface's relaxation afterwards, and no barrier to it was searched for.", "eV": {"r²SCAN+rVV10": 0.31, "HSE06-D3(BJ)": 0.28, "rev-vdW-DF2": 0.22, "RPBE": -0.44, "ωB97M-V on a cluster": 0.29}, "agreement": "The slab's 3 methods with dispersion agree on the sign, and span 0.09 eV, or 29% of r²SCAN+rVV10's value. RPBE, without dispersion, has the opposite sign to r²SCAN+rVV10."}], "rate_constants": {"about": "log₁₀ of rates in s⁻¹ over one saddle at one site, by harmonic transition-state theory. Each takes its method's energies, and r²SCAN+rVV10's quantum vibrations of the atoms that the zero-point terms cover, with those under 50 cm⁻¹ raised to that. The spread is that of the methods with dispersion. It isn't the whole error, since tunnelling, other paths, anharmonic motion and the other atoms' entropy are left out. None is given where a barrier is too low for the theory, or from a molecule that the method binds by under 3kT. They haven't been checked against measurements, and aren't rates of growth or etching.", "tables": [{"of": "From the gas over the saddle. It's for a free site and an ideal gas at 1 Torr, and holds while adsorbed molecules mostly desorb again. None is given where they would mostly fill the site.", "rates": [{"celsius": 200, "log10_per_second": {"r²SCAN+rVV10": null, "HSE06-D3(BJ)": null, "rev-vdW-DF2": 4.7, "RPBE": 0.2, "ωB97M-V on a cluster": null}}, {"celsius": 300, "log10_per_second": {"r²SCAN+rVV10": 4.8, "HSE06-D3(BJ)": 4.2, "rev-vdW-DF2": 4.3, "RPBE": 0.5, "ωB97M-V on a cluster": 2.8}, "spread_in_decades": 2.0}, {"celsius": 400, "log10_per_second": {"r²SCAN+rVV10": 4.5, "HSE06-D3(BJ)": 3.9, "rev-vdW-DF2": 4.0, "RPBE": 0.8, "ωB97M-V on a cluster": 2.7}, "spread_in_decades": 1.8}]}, {"of": "From the adsorbed complex over the saddle. The molecule can desorb instead, so this doesn't rank gases by how readily they react.", "rates": [{"celsius": 100, "log10_per_second": {"r²SCAN+rVV10": 2.3, "HSE06-D3(BJ)": 0.9, "rev-vdW-DF2": 2.7, "RPBE": 1.9, "ωB97M-V on a cluster": -0.4}, "spread_in_decades": 3.1}, {"celsius": 200, "log10_per_second": {"r²SCAN+rVV10": 4.5, "HSE06-D3(BJ)": 3.4, "rev-vdW-DF2": 4.8, "RPBE": 4.1, "ωB97M-V on a cluster": 2.3}, "spread_in_decades": 2.5}, {"celsius": 300, "log10_per_second": {"r²SCAN+rVV10": 5.9, "HSE06-D3(BJ)": 5.0, "rev-vdW-DF2": 6.2, "RPBE": 5.6, "ωB97M-V on a cluster": 4.1}, "spread_in_decades": 2.1}, {"celsius": 400, "log10_per_second": {"r²SCAN+rVV10": 6.9, "HSE06-D3(BJ)": 6.1, "rev-vdW-DF2": 7.1, "RPBE": 6.7, "ωB97M-V on a cluster": 5.4}, "spread_in_decades": 1.7}]}, {"of": "Backwards from the path's end over the saddle. The molecule can desorb instead, so this doesn't rank gases by how readily they react.", "rates": [{"celsius": 100, "log10_per_second": {"r²SCAN+rVV10": 6.7, "HSE06-D3(BJ)": 5.8, "rev-vdW-DF2": 7.0, "RPBE": null, "ωB97M-V on a cluster": 4.0}, "spread_in_decades": 3.0}, {"celsius": 200, "log10_per_second": {"r²SCAN+rVV10": 7.9, "HSE06-D3(BJ)": 7.2, "rev-vdW-DF2": 8.1, "RPBE": null, "ωB97M-V on a cluster": 5.8}, "spread_in_decades": 2.3}, {"celsius": 300, "log10_per_second": {"r²SCAN+rVV10": 8.7, "HSE06-D3(BJ)": 8.1, "rev-vdW-DF2": 8.9, "RPBE": null, "ωB97M-V on a cluster": 6.9}, "spread_in_decades": 2.0}, {"celsius": 400, "log10_per_second": {"r²SCAN+rVV10": 9.2, "HSE06-D3(BJ)": 8.7, "rev-vdW-DF2": 9.4, "RPBE": null, "ωB97M-V on a cluster": 7.7}, "spread_in_decades": 1.7}]}]}, "notes": ["HSE06-D3(BJ)'s exact exchange is on VASP's coarser grid (PRECFOCK = Fast). "], "states": {"about": "All of these are r²SCAN+rVV10's, unless a key names another method. An atom's number is its place in the cell, and a bonded neighbour is any atom within about 1.3 times the sum of the covalent radii, which at a saddle can be a mere contact. Energies count from the surface before the step, with any arriving gas far away. An imaginary wavenumber is from DFT's curvature along a direction that the optimiser's model gave, so its size is roughly a lower limit. Stiff vibrations are the harmonic ones above 1300 cm⁻¹, of the atoms around the reacting bonds alone. A slab's gap and edges are those of the whole thin slab at its k-points, surface states and underside included, so they aren't the material's own. Where a molecule has no bound empty level, its LUMO is a state of its box. The dipole is the whole cell's, and is positive where its positive end is on top. Bader's charges are from VASP's smooth valence density, in basins that critic2 found, and in tests lay up to 0.23 e from those of our DFT code (about 6% of Si's, and 10% of H's). ", "in_order": [{"state": "the surface before the step", "is": "a minimum", "lengths_Å": {"H109–C116": 2.23, "O105–H109": 0.97, "Al112–C116": 1.97}, "bonded_neighbours_Å": {"O105": "H109 0.97, Si82 1.62", "H109": "O105 0.97", "Al112": "O98 1.75, O104 2.01, C129 1.97, C116 1.97", "C116": "H125 1.10, H124 1.11, C114 1.54, Al112 1.97"}, "bader_charges_e": {"O105": -1.49, "H109": 0.67, "Al112": 2.35, "C116": -0.61}, "gap_eV": {"r²SCAN+rVV10": 4.27, "HSE06-D3(BJ)": 5.1}, "band_edges_from_the_vacuum_eV": {"r²SCAN+rVV10": {"highest_filled": -5.92, "lowest_empty": -1.65}, "HSE06-D3(BJ)": {"highest_filled": -6.52, "lowest_empty": -1.42}}, "dipole_e_Å": -0.13}, {"state": "the arriving gas", "is": "a molecule of NH₃", "lengths_Å": {"N139–H140": 1.01}, "stiff_vibrations_per_cm": [1663, 1665, 3449, 3570, 3574], "bonded_neighbours_Å": {"N139": "H141 1.01, H140 1.01, H142 1.01", "H140": "N139 1.01"}, "bader_charges_e": {"N139": -1.23, "H140": 0.41}, "homo_lumo_gap_eV": {"r²SCAN+rVV10": 6.21, "HSE06-D3(BJ)": 6.75}}, {"state": "the adsorbed complex", "is": "a minimum off the path, the lowest that was found with the gas whole, which may lie at another site", "energy_eV": -1.17, "lengths_Å": {"N139–H140": 1.03, "N139–Al112": 2.0, "H140–Al112": 2.5}, "bonded_neighbours_Å": {"Al112": "O98 1.75, C129 1.98, C116 1.99, N139 2.00", "N139": "H142 1.02, H141 1.03, H140 1.03, Al112 2.00", "H140": "N139 1.03"}, "bader_charges_e": {"Al112": 2.34, "N139": -1.44, "H140": 0.51, "sum over the atoms from the gas": 0.02}, "gap_eV": {"r²SCAN+rVV10": 4.23, "HSE06-D3(BJ)": 4.99}, "dipole_e_Å": 0.21, "other_bonds_since_the_reactants": "O104–Al112 parted"}, {"state": "the path's start", "is": "a minimum", "energy_eV": -0.87, "lengths_Å": {"Al112–N139": 2.0, "H140–O105": 2.07, "H109–C116": 2.33, "N139–H140": 1.02, "O105–H109": 0.97, "Al112–C116": 1.98}, "other_bonds_since_the_reactants": "O104–Al112 parted"}, {"state": "the saddle", "is": "a saddle", "energy_eV": -0.29, "lengths_Å": {"Al112–N139": 1.96, "H140–O105": 1.73, "H109–C116": 1.33, "N139–H140": 1.05, "O105–H109": 1.33, "Al112–C116": 2.1}, "angles_deg": {"H140–N139–Al112": 103, "C116–Al112–N139": 106, "N139–H140–O105": 144, "H109–O105–H140": 84, "O105–H109–C116": 166, "Al112–C116–H109": 73}, "imaginary_wavenumber_per_cm": 946, "bonded_neighbours_Å": {"O105": "Si82 1.58", "H109": "C116 1.33", "Al112": "O98 1.71, N139 1.96, C129 1.97, C116 2.10", "C116": "H125 1.10, H124 1.11, H109 1.33, C114 1.54, Al112 2.10", "N139": "H142 1.02, H141 1.02, H140 1.05, Al112 1.96", "H140": "N139 1.05"}, "bader_charges_e": {"O105": -1.5, "H109": 0.41, "Al112": 2.38, "C116": -0.62, "N139": -1.47, "H140": 0.56}, "gap_eV": {"r²SCAN+rVV10": 5.01, "HSE06-D3(BJ)": 5.68}, "dipole_e_Å": 0.56, "other_bonds_since_the_reactants": "O104–Al112 parted"}, {"state": "the path's end", "is": "a minimum", "energy_eV": -0.78, "lengths_Å": {"Al112–N139": 1.81, "H140–O105": 1.01, "H109–C116": 1.1, "N139–H140": 1.68, "O105–H109": 2.41, "Al112–C116": 2.69}, "bonded_neighbours_Å": {"O105": "H140 1.01, Si82 1.59", "H109": "C116 1.10", "Al112": "O98 1.70, N139 1.81, C129 1.96", "C116": "H125 1.09, H124 1.10, H109 1.10, C114 1.52", "N139": "H142 1.01, H141 1.02, Al112 1.81", "H140": "O105 1.01"}, "bader_charges_e": {"O105": -1.55, "H109": -0.01, "Al112": 2.36, "C116": -0.07, "N139": -1.64, "H140": 0.7}, "gap_eV": {"r²SCAN+rVV10": 5.06, "HSE06-D3(BJ)": 5.81}, "dipole_e_Å": 0.41, "other_bonds_since_the_reactants": "O104–Al112 parted"}, {"state": "the surface after the step", "is": "a minimum", "lengths_Å": {"Al112–N139": 1.79, "H140–O105": 0.99, "N139–H140": 1.8}, "stiff_vibrations_per_cm": [1423, 1568, 2992, 3043, 3157, 3480, 3577, 3771], "bonded_neighbours_Å": {"O105": "H140 0.99, Si82 1.60", "Al112": "O98 1.69, N139 1.79, C129 1.95", "N139": "H142 1.01, H141 1.02, Al112 1.79", "H140": "O105 0.99"}, "bader_charges_e": {"O105": -1.54, "Al112": 2.34, "N139": -1.65, "H140": 0.7}, "gap_eV": {"r²SCAN+rVV10": 5.27, "HSE06-D3(BJ)": 6.03}, "band_edges_from_the_vacuum_eV": {"r²SCAN+rVV10": {"highest_filled": -6.54, "lowest_empty": -1.27}, "HSE06-D3(BJ)": {"highest_filled": -7.22, "lowest_empty": -1.19}}, "dipole_e_Å": 0.36, "other_bonds_since_the_reactants": "O104–Al112 parted"}, {"state": "the leaving gas", "is": "a molecule of C₄H₁₀", "lengths_Å": {"H109–C116": 1.09}, "stiff_vibrations_per_cm": [1331, 1391, 1484, 1486, 2992, 3009, 3079, 3089], "bonded_neighbours_Å": {"H109": "C116 1.09", "C116": "H109 1.09, H125 1.09, H124 1.10, C114 1.53"}, "bader_charges_e": {"H109": -0.03, "C116": 0.08}, "homo_lumo_gap_eV": {"r²SCAN+rVV10": 7.72, "HSE06-D3(BJ)": 8.11}}]}, "structures": {"about": "Positions in Å of the reacting groups and the atoms that hold them, with the vacuum along +z. The slab is periodic in its plane, so two bonded atoms may be printed a cell apart. The minima and saddles are r²SCAN+rVV10's.", "the path's start": "Si82 3.42 2.74 12.80; O98 3.39 -1.52 13.89; O105 3.12 2.14 14.28; H109 3.82 1.63 14.73; Al112 3.21 -1.09 15.58; C113 5.89 1.16 18.17; C114 4.54 0.69 17.63; C115 3.54 1.84 17.66; C116 4.67 0.07 16.23; H117 5.81 1.58 19.18; H118 6.62 0.35 18.19; H119 6.30 1.95 17.51; H120 4.17 -0.09 18.31; H121 2.54 1.52 17.33; H122 3.86 2.64 16.99; H123 3.44 2.26 18.66; H124 5.50 -0.66 16.26; H125 5.10 0.84 15.55; C129 2.77 -2.51 16.90; N139 1.50 -0.07 15.39; H140 1.66 0.85 14.97; H141 0.87 -0.55 14.74; H142 0.98 0.07 16.25", "the saddle": "Si82 3.40 2.70 12.86; O98 3.40 -1.38 13.79; O105 3.16 2.03 14.28; H109 3.95 1.19 14.94; Al112 3.35 -0.80 15.39; C113 6.04 0.86 17.96; C114 4.73 1.11 17.21; C115 4.34 2.58 17.28; C116 4.84 0.64 15.75; H117 5.97 1.18 19.00; H118 6.31 -0.20 17.94; H119 6.86 1.42 17.48; H120 3.95 0.52 17.72; H121 3.40 2.77 16.75; H122 5.10 3.20 16.80; H123 4.23 2.91 18.31; H124 5.39 -0.32 15.68; H125 5.55 1.28 15.21; C129 3.41 -2.07 16.89; N139 1.65 0.18 15.43; H140 1.88 1.08 14.95; H141 0.94 -0.27 14.85; H142 1.23 0.37 16.33", "the path's end": "Si82 3.44 2.75 12.88; O98 3.27 -1.54 13.89; O105 3.36 2.25 14.39; H109 4.52 0.42 15.45; Al112 2.76 -1.16 15.47; C113 5.44 -0.14 18.76; C114 4.61 0.48 17.65; C115 4.69 2.01 17.68; C116 5.06 -0.04 16.29; H117 5.12 0.21 19.74; H118 5.36 -1.23 18.76; H119 6.49 0.12 18.64; H120 3.56 0.20 17.82; H121 4.10 2.45 16.86; H122 5.72 2.33 17.55; H123 4.32 2.40 18.63; H124 5.04 -1.14 16.23; H125 6.11 0.21 16.10; C129 2.65 -2.47 16.92; N139 1.81 0.38 15.52; H140 2.72 1.57 14.78; H141 1.03 0.50 14.88; H142 1.48 0.72 16.42"}, "notes_on_the_results": {"doubts": ["One of the potential's lowest adsorbed complexes reacted as DFT relaxed it, by this step or another, so there may be a way with no barrier, or a deeper well before the saddle."]}, "run_times": ["search for the lowest product with the learned potential PET-MAD and D3(BJ), 2 runs (142 to 152 atoms): 464 to 1,120 s each on 16 vCPUs (AMD EPYC).", "first guesses at the step's saddles with the learned potential PET-MAD and D3(BJ), 2 runs (142 to 152 atoms): 683 to 692 s each on 16 vCPUs (AMD EPYC).", "relaxations with a learned potential, and not DFT, 3 runs (128 to 142 atoms): 31 to 55 s each on one shared H100.", "checks of the proposed structures with the learned potential PET-MAD and D3(BJ), 3 runs (142 to 152 atoms): 93 to 598 s each on 8 vCPUs (AMD EPYC).", "search for the step's paths with the learned potential PET-MAD and D3(BJ) (142 atoms): 5,775 s on 16 vCPUs (Intel Xeon).", "searches for saddles and their ends with a learned potential, and not DFT, 3 runs (142 atoms): 20 to 250 s each on one shared H100.", "single points of a molecule or a capped cluster in HSE06-D3(BJ), ωB97M-V, r²SCAN+rVV10, in a triple-zeta basis, in PySCF, 4 runs (32 to 36 atoms): 393 to 473 s each on 16 vCPUs (AMD EPYC, Intel Xeon).", "single points of a molecule or a capped cluster in HSE06-D3(BJ), ωB97M-V, r²SCAN+rVV10, in a triple-zeta basis, in PySCF, 3 runs (4 to 22 atoms): 7 to 175 s each on 8 vCPUs (Intel Xeon)."]}